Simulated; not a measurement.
{"formula": "BiSb3O9", "space_group": "P2_1/m", "property": "point defect", "of": {"defect": "W on Sb's site", "site": ["Sb", "2a", 0, 0, 0]}, "method": {"name": "r²SCAN supercell at one k-point, searched from several starting structures in PBEsol, relaxed in VASP, given its energies by single points in our DFT code, corrected for its size, and set against HSE06's band edges", "program": "VASP 6.6.1 for the supercells' structures, with our DFT code for their energies, our DFT code for the band edges and the permittivity, and pydefect 0.10.1 for the correction", "known_error": "Twenty donors' levels were 0.15 eV from measured ones on average, but the seven deeper than 0.1 eV were 0.4 off and the worst 1.4; formation energies were 0.5 eV off for Schottky and Frenkel pairs, nearly all in halides, and a like calculation of neutral oxygen vacancies was 0.8 eV off. All those tests but the oxygen vacancies' had VASP's energies for the supercells, and not our DFT code's. The cells weren't relaxed again in our DFT code, which would usually change the energies only slightly. A capture's relaxation and emission peak are more sensitive to that."}, "notes": ["Charges from +1 to −1 were calculated, in a supercell of 104 atoms whose images lie 11.0 Å apart. There, at one mean-value k-point, away from Γ, VASP relaxed twelve defect structures with PBEsol, and then, with r²SCAN, the best at each charge that the defect held. A relaxation stops, often at its first step in the second functional, once it is predicted to gain under 4 meV more in the first or 8 meV in the second, and that gain is counted. One that runs out of steps may have up to 50 meV left. The size correction (after Kumagai and Oba) uses a static permittivity of 15 to 25 by axis. Of two sites it is on the one that is lowest at a charge of +1, by 0.41 eV in PBEsol. Its other charges were started only there, and on another site its levels may differ.", "Only the nearest neighbours are listed, so longer bonds may be left out. In such a compound of Bi, HSE06's gap may be too wide as well as too narrow, and the levels' depths err with it. The edges' error also passes into the formation energies of charged states, and of those with a shallow or localised carrier.", "Spin–orbit coupling is left out, though it is strong in the 5d shell of W, so any level or spin that involves that shell is less sure."], "caution": "Some of these results are doubtful; see the notes after them.", "structure": {"cell": {"a": 5.456, "b": 7.516, "c": 8.077, "beta": 93.85}, "sites": [["Bi", "2e", 0.0461, 0.25, 0.4316], ["Sb", "2a", 0, 0, 0], ["Sb", "4f", 0.4704, 0.0052, 0.6993], ["O", "2e", 0.1052, 0.25, 0.9909], ["O", "2e", 0.3519, 0.25, 0.6628], ["O", "2e", 0.4204, 0.25, 0.3072], ["O", "4f", 0.1514, 0.5555, 0.7826], ["O", "4f", 0.272, 0.5352, 0.4717], ["O", "4f", 0.3161, 0.5615, 0.1155]], "relaxed_in": "r²SCAN", "starting_structure": "a calculated one from the Alexandria database"}, "values": {"host_band_gap_eV": 3.68, "stable_charges": [1, 0], "further_charges_may_be_stable": true, "transition_levels": [{"charges": "+1/0", "above_valence_band_eV": 3.12, "below_conduction_band_eV": 0.56, "kind": "electron localised at the defect"}], "formation_energy_with_fermi_level_at_valence_band_top_eV": {"+1": -2.04, "0": 1.08, "-1": 4.81}, "formation_energy_with_fermi_level_in_mid_gap_eV": -0.2, "growth_for_these_energies": {"chemical_potentials_from_elements_at_0_K_eV": {"W": -6.75, "Sb": -2.87}, "in_equilibrium_with": ["solid Sb₂O₅", "solid BiSbO₄ from the Materials Project", "solid WO₃ from the Materials Project", "solid BiSb₃O₈ from our own calculations"]}, "unpaired_electrons": {"+1": 0, "0": 1}, "capture_of_a_carrier": {"charge_before": 0, "captures": "hole", "zero_phonon_line_eV": 3.12, "relaxation_energy_eV": 0.74, "mean_phonon_energy_meV": 83, "huang_rhys_factor": 8.9, "classical_barrier_to_nonradiative_capture_eV": 1.93, "emission_peak_if_radiative_eV": 2.38, "emission_width_at_300_K_eV": 0.6}}, "ground_state": {"method": "r²SCAN", "program": "our DFT code", "energy_above_hull_meV_per_atom": 2, "magnetic_order": "none"}, "notes_on_the_results": {"notes": ["Aligned by the mean electrostatic potential, HSE06's valence-band top lies 0.80 eV below r²SCAN's, and its conduction-band bottom 0.25 eV above r²SCAN's, whose gap is 2.64 eV with the supercell's settings. These values leave out spin–orbit coupling, which narrows the ground state's gap by 0.05 eV. Unless it is said below, a deep level stays put while those edges move, so its depth changes by that edge's shift.", "The formation energies and levels are from single points in our DFT code with r²SCAN, at the same k-point, on the structures that VASP relaxed: the perfect cell's and the defect's at charges of +1 and −1, and also as the trapped electron distorts it. The elements' energies are our DFT code's too, as the chemical potentials are. The structures, the spins, the orbitals that decide which states count and the relaxation that follows a capture are VASP's. So are r²SCAN's own gap and band edges above, and the energy by which the perfect crystal traps a carrier, which therefore compares only roughly with the energies here.", "At the level (+1/0) the electron is localised on a single W (one with 6 O neighbours). Its energy is taken from the orbital that it fills, in the distorted cell with that orbital empty, since r²SCAN would spread it out, and moves with the conduction-band bottom from r²SCAN to HSE06. It isn't known whether the defect can turn negative, since no starting structure put a second electron into the first one's distortion.", "At a charge of +1, it has 6 O at 1.89 to 1.99 Å, where Sb had 6 O at 1.96 to 2.03 Å. At a charge of 0 the defect has the localised electron. 67% of its orbital is on one W. The W's 6 bonds to O, of 1.89 to 1.99 Å, lengthen by between 0.00 and 0.07 Å.", "At a charge of −1 it or the atoms near it can rearrange, but the best such structure that was found misses being stable by 0.05 eV where it comes nearest: it has 6 O at 1.79 to 2.06 Å, where Sb had 6 O at 1.96 to 2.03 Å.", "By these energies the crystal can't form from O₂ at 1000 K and 1 bar (−1.10 eV for O), so, of the growths that its competing phases allow, the one that needs the least of that gas is taken, whether or not it is the best. These energies put the crystal 2 meV per atom above its competing phases of other formulas, which is within the functional's error, so it is taken as level with them, which narrows the chemical potentials' range or fixes them.", "At a charge of 0 the defect can capture a hole from the valence-band top, which frees 3.12 eV. The atoms then move, by 1.8 amu^½ Å in mass-weighted distance, and give 0.74 eV to phonons, so the emission peaks at 2.38 eV. Of that relaxation, 0.30 eV is the correction for the cell's size, mostly for the ions' polarisation beyond it. The motion and its forces are only those within the cell. By the forces that set off that motion, the phonons' mean energy is 83 meV, and so the Huang–Rhys factor is 8.9. That makes the band 0.58 eV wide at half its height in the cold, and 0.60 eV at 300 K. The two states' parabolas cross 1.9 eV up, which is the classical barrier to capture without light. Any error in HSE06's gap passes into these energies. Stiff modes rule the phonons' mean energy, so the Huang–Rhys factor is a lower bound. This isn't the light of a transition within W's own d or f shells, which wasn't calculated. The hole is taken from its band's edge, though by this method it first traps itself in this crystal, by 0.86 eV, which would lower the zero-phonon line by as much. In our tests in GaN, this method's emission peaks were 0.15 to 0.9 eV too low.", "Where W has a partly filled d or f shell, its levels are less sure, since r²SCAN misplaces such a shell. At a charge of −1 the extra electrons spread widely from each of the search's usual starting structures that settled in PBEsol, whose conduction band lies too low. So four distorted starting structures were relaxed again at a k-point where that band lies 0.18 eV higher. The lowest structure that kept those electrons localised was relaxed in r²SCAN at the usual k-point, and kept them there too.", "With the Fermi level less than 2.04 eV above the valence-band top its energy is below zero, so it would form until it had pushed the Fermi level back.", "The remaining notes are on the crystal's structure and ground state.", "Without spin–orbit coupling, a wide gap in r²SCAN of an oxide of Bi is typically within about 10% of the measured edge of absorption."]}, "run_times": {"this_property": ["Our DFT code, HSE06 single point with band energies (26 atoms, 36 k-points, bands at 3 k-points): 3.5 min on 16 vCPUs (AMD EPYC).", "Our DFT code, r²SCAN single point with band energies (26 atoms, 72 k-points, bands at 4 k-points): 11 s on 16 vCPUs (AMD EPYC).", "Our DFT code, r²SCAN DFPT Γ-point phonons, permittivity and Born charges with their ground state (26 atoms, 48 k-points, further k-points of its own for the field's response): 89 s on 16 vCPUs (AMD EPYC).", "pydefect, finite-size charge corrections, 21 runs: 2 to 5 s each on 4 vCPUs, summing to 66 s.", "Our DFT code, r²SCAN single point, 4 runs (104 atoms, 1 k-point): from 42 s to 87 s (charged cell) on 4 vCPUs (Intel Xeon), summing to 4.3 min.", "Our DFT code, r²SCAN single point with band energies (26 atoms, 72 k-points, bands at 14 k-points): 59 s on 4 vCPUs (Intel Xeon).", "Its runs, timed or not, include those on the perfect crystal, and any on an element, but not those behind its hull of competing phases."]}}